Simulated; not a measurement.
{"formula": "Na2TlPuCl6", "space_group": "R3", "property": "refractive index and optical absorption", "method": {"name": "r²SCAN+rVV10 by independent particles, moved to HSE06's gap, without excitons, local fields, phonons or spin–orbit coupling", "program": "dft", "known_error": "We have no test on magnets, and in our tests on 54 other crystals with direct gaps over 1.2 eV, it missed the refractive index measured below the gap by 3% on average."}, "notes": ["Spin–orbit coupling, which is left out, splits a partly filled f shell, and may change the gap and this spectrum markedly.", "The onsets share the error of HSE06's gap. We have no test on such magnets, and in our tests on four magnetic dioxides of actinides HSE06 missed the measured gap by 0.3 eV on average.", "Coordinates of k are in the reciprocal axes of the conventional cell.", "The remaining notes are on the crystal's structure and ground state.", "A partly filled 5f shell has several states in r²SCAN, and a calculation can end in one that is up to 0.1 eV per atom above the lowest, with another gap and another ranking of the magnetic orders.", "r²SCAN puts the filled 5f levels of plutonium too high and the empty ones too low, so the real gap may be much wider than r²SCAN's, as it was by 1.5 to 2 eV in our tests of three dioxides.", "With spin–orbit coupling a gap in r²SCAN+rVV10 is usually too narrow, so it needn't be nearer the real one than the gap without.", "r²SCAN+rVV10 can choose the wrong magnetic order, or give one to a crystal that really has none."], "caution": "Some of these results are doubtful; see the notes after them.", "values": {"refractive_index_at_long_wavelengths": 1.68, "electronic_permittivity": 2.83, "refractive_index_at_589_nm": 1.7, "refractive_index_at_589_nm_by_polarisation": {"across c": 1.71, "along c": 1.7}, "birefringence_at_long_wavelengths": 0.014, "birefringence_at_589_nm": 0.015, "abbe_number": 46, "onset_of_direct_absorption_at_1_per_μm_eV": 5.43, "onset_above_band_gap_eV": 1.76, "onset_of_direct_absorption_at_10_per_μm_eV": 6.23, "direct_absorption_at_589_nm_per_μm": 0, "efficiency_of_an_ideal_solar_cell_0.5_μm_thick_by_direct_absorption_percent": 0.1}, "structure": {"cell": {"a": 7.144, "c": 19.136}, "sites": [["Na", "3a", 0, 0, 0], ["Na", "3a", 0, 0, 0.4844], ["Tl", "3a", 0, 0, 0.2063], ["Pu", "3a", 0, 0, 0.6823], ["Cl", "9b", -0.0086, 0.3354, 0.4169], ["Cl", "9b", 0.0179, 0.597, 0.2544]], "relaxed_in": "r²SCAN+rVV10", "starting_structure": "a calculated one from the Alexandria database"}, "ground_state": {"method": "r²SCAN+rVV10", "program": "dft", "energy_above_hull_meV_per_atom": 56, "magnetic_order": "ferromagnetic", "kind_of_order_is_decided_in_this_method": false}, "notes_on_the_results": {"notes": ["Every transition is moved up by 2.55 eV, which makes the least direct gap 3.68 eV, as in HSE06. That is also its band gap, to within 0.02 eV.", "The transition across r²SCAN+rVV10's least direct gap, at the zone-boundary point k = (0, 0.5, 1), is forbidden or nearly so: its Kane energy 2|p|²/m is under 0.01 eV. No transition at that point up to 3.0 eV higher has a mean Kane energy of 1 eV.", "Direct absorption that is under 1 per μm, but can still matter in a thick piece, begins at the least direct gap of 3.68 eV.", "Some polarisation reaches 1 per μm at 5.40 eV, and at 5.49 eV all of them do, a spread of 0.08 eV. By axis, it is first reached at 5.44 eV across c and 5.42 eV along c.", "Up to 11 eV, the mean ε₂, smoothed by 0.1 eV, has peaks of 0.14 at 5.5 eV, 1.1 at 6.5 eV, 2.2 at 8.0 eV and 4.3 at 9.1 eV.", "The shift exceeds the gap that it corrects, so the strength of the absorption near the edge is uncertain. Where that absorption is strong, the index is uncertain too, even at long wavelengths. In a magnet one shift for all transitions is crude, and those within an ion's own shell, which colour many such crystals, are missing. Its magnetic order, with its orbitals, has less symmetry than the given structure, and so adds to any difference between polarisations. Domains, or warmth, would average that part out. With Tl and Pu, spin–orbit coupling could lower the edge by anything from almost nothing to about 1.2 eV, and no value from this spectrum is corrected for that. If p, d or f levels of Tl and Pu form a band edge, spin–orbit coupling mixes them, which can brighten a weak or forbidden transition, though not one that parity forbids, and can shrink the spread between polarisations. r²SCAN+rVV10 misplaces the f levels of Pu, so the transitions from or to them are unreliable.", "The order of its spins splits polarisations that the given structure makes alike, so the spread of the onsets is unsure, and the birefringence may owe something to that order.", "The remaining notes are on the crystal's structure and ground state.", "The ground state's moments on plutonium are the spins alone, without the orbital moments that spin–orbit coupling brings. The real moments on plutonium, and their order, may be quite different, or they may vanish.", "The magnetic order is undecided, since the lowest states are too close to rank with confidence.", "A distortion to a lower symmetry strains the crystal by up to 0.5% and shifts atoms by up to 0.05 Å, which is averaged out in the structure that is given."]}, "run_times": {"this_property": ["HSE06 single point with band energies, 2 runs (10 atoms, 3×3×3 k-mesh, bands at 7 k-points, spin-polarised): 5.8 to 7.9 min each on 16 vCPUs (Intel Xeon).", "PBEsol+U single point, 2 runs (10 atoms, 12 k-points, spin-polarised): 7 to 17 s each on 4 vCPUs (AMD EPYC).", "PBEsol+U search for the lowest filling of the orbitals (10 atoms, 12 k-points, spin-polarised, light settings): 68 s on 4 vCPUs (Intel Xeon).", "r²SCAN+rVV10 single point with independent-particle optics, 2 runs (10 atoms, 168 k-points, spin-polarised): 6.5 min (1 k-point for the optics, 28 empty bands) and 18 min (63 empty bands, k·p interpolation between the k-points) on 16 vCPUs (Intel Xeon).", "Together these used 10 vCPU-hours."]}}